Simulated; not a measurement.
{"formula": "CuGaTeSe", "space_group": "Cc", "property": "point defect", "of": {"defect": "Se on Te's site"}, "method": {"name": "HSE06 supercell at one k-point, with the atoms held where r²SCAN+rVV10 left them after a search in PBEsol, and corrected for its size", "program": "VASP 6.6.1, with our DFT code for the band gap and the permittivities, and pydefect 0.10.1 for the correction"}, "notes": ["Charges from +2 to −2 were calculated, in a supercell of 48 atoms whose images lie 10.8 Å apart. There, at one mean-value k-point, away from Γ, VASP relaxed 17 defect structures with PBEsol, and then, with r²SCAN+rVV10, the best at each charge that the defect held. A relaxation stops, often at its first step in the second functional, once it is predicted to gain under 4 meV more in the first or 8 meV in the second, and that gain is counted. One that runs out of steps may have up to 50 meV left. The size correction (after Kumagai and Oba) uses a static permittivity of 12.4 to 13.5 by axis.", "An electron that might trap itself beside it wasn't sought. Only the nearest neighbours are listed, so longer bonds may be left out.", "The remaining notes are on the crystal's structure and ground state.", "r²SCAN+rVV10 puts Cu's and Ag's filled d levels too high, so such a compound's gap is typically 0.6 to 1.1 eV too narrow, and can close."], "structure": {"cell": {"a": 8.189, "b": 8.187, "c": 7.026, "beta": 125.01}, "sites": [["Cu", "4a", 0, 0.138, 0], ["Ga", "4a", 0.0242, 0.3854, 0.4995], ["Te", "4a", 0.1337, 0.1195, 0.7503], ["Se", "4a", 0.1417, 0.3725, 0.2492]], "relaxed_in": "r²SCAN+rVV10", "starting_structure": "a calculated one from the Open Quantum Materials Database"}, "values": {"host_band_gap_eV": 1.36, "stable_charges": [0], "transition_levels": []}, "ground_state": {"method": "r²SCAN+rVV10", "program": "our DFT code", "energy_above_hull_meV_per_atom": 14, "magnetic_order": "none"}, "notes_on_the_results": {"notes": ["VASP then ran HSE06 on one of the defect's structures and on the perfect cell, with the atoms held. Those are the states that were stable in r²SCAN or might become so, and the hybrid hasn't tested any other charge. The valence-band top is the perfect cell's highest level, moved by r²SCAN's step from its k-point to the true top, and the gap of 1.4 eV is HSE06's by our DFT code. These values leave out spin–orbit coupling, which narrows the ground state's gap by 0.08 eV.", "The defect is neutral at every Fermi level, with no level found in the gap. No positive state was found to be stable in the gap. No negative state was found to be stable in the gap.", "Counting from the valence-band top, the study from r²SCAN+rVV10's energies, in the same gap, has no level in the gap.", "At a charge of 0, it has 2 Cu at 2.42 Å and 2 Ga at 2.47 Å, where Te had 2 Cu at 2.55 Å and 2 Ga at 2.62 Å."], "on_the_method": {"known_error": "This sort of defect wasn't checked systematically, but donors' levels deeper than 0.1 eV were 0.3 eV from measured ones on average, and anion vacancies' 0.5 eV."}}, "run_times": {"this_property": ["Our DFT code, r²SCAN single point, 2 runs (8 atoms): 7 s (60 k-points) and 16 s (200 k-points) on 4 vCPUs (AMD EPYC).", "Our DFT code, r²SCAN single point with band energies (8 atoms, 128 k-points, bands at 172 k-points): 19 s on 16 vCPUs (AMD EPYC).", "Our DFT code, r²SCAN single point with band energies (8 atoms, 128 k-points, bands at 5 k-points): 12 s on 4 vCPUs (AMD EPYC).", "Our DFT code, HSE06 single point with band energies (8 atoms, 75 k-points, bands at 2 k-points): 2.0 min on 16 vCPUs (AMD EPYC).", "Our DFT code, r²SCAN single point with band energies (8 atoms, 100 k-points, bands at 4 k-points): 14 s on 4 vCPUs (AMD EPYC).", "Our DFT code, r²SCAN DFPT Γ-point phonons, permittivity and Born charges with their ground state (8 atoms, 200 k-points, further k-points of its own for the field's response): 4.8 min on 16 vCPUs (AMD EPYC).", "pydefect, finite-size charge corrections, 14 runs: 2 to 3 s each on 4 vCPUs, summing to 34 s.", "Its runs, timed or not, include those on the perfect crystal, and the semilocal search for the defect's structures."]}}